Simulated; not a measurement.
{"formula": "Pd4Cu5Au2", "space_group": "C2/m", "property": "orbital make-up of the electronic states", "method": {"name": "r²SCAN, with Löwdin's projections of the states", "program": "our DFT code", "known_error": "In our tests on 61 crystals, our DFT code and VASP agreed within 0.05 eV on a centre and 1 point on a share nine times in ten, but another choice of orbitals often changes a share by 10 to 60% of itself, and typically moves a centre by 0.1 eV, or by 0.3 for an early metal's d and 0.7 for a metal's p."}, "notes": ["Our DFT code projects the states on free atoms' orbitals, made orthogonal by Löwdin's method, and our own script averages over energy, so counts and shares are approximate.", "A shell's centre is the mean energy of the middle 80% of its filled states, over all its element's atoms, and its marks are the means around their 10% and 90% points. Its count includes its share of the bonds, so a formally empty shell has one too.", "Energies are from the Fermi level, and states are counted down to −12 eV. A shell may have gaps between its marks, so its centre is a mean and needn't be a level. Weight in a distant band can pull a mark far out, and the centre too.", "Densities of states are of both spins, and are converged to about 5%, except beside narrow peaks and in dips. Those at the Fermi level are averaged over about 0.1 eV, so beside a steep edge they take in its tail.", "These states are calculated without spin–orbit coupling, which would split Au 5d."], "caution": "Some of these results are doubtful; see the notes after them.", "structure": {"cell": {"a": 13.482, "b": 3.877, "c": 6.165, "beta": 108.15}, "sites": [["Pd", "4i", 0.1776, 0, 0.9077], ["Pd", "4i", 0.3665, 0, 0.8234], ["Cu", "2a", 0, 0, 0], ["Cu", "4i", 0.273, 0, 0.3568], ["Cu", "4i", 0.4534, 0, 0.2737], ["Au", "4i", 0.0932, 0, 0.4496]], "relaxed_in": "r²SCAN", "starting_structure": "a calculated one from the Alexandria database"}, "values": {"filled_shells": {"Pd 4d": {"electrons_per_atom": 9.5, "centre_eV": -2.6, "lower_mark_eV": -4.8, "upper_mark_eV": -0.7}, "Cu 3d": {"electrons_per_atom": 9.8, "centre_eV": -2.33, "lower_mark_eV": -4.0, "upper_mark_eV": -1.2}, "Au 5d": {"electrons_per_atom": 9.7, "centre_eV": -4.73, "lower_mark_eV": -6.1, "upper_mark_eV": -1.9}}, "states_at_the_fermi_level_per_eV_per_atom": 0.34, "mean_states_per_eV_per_atom_in_ranges_from_the_fermi_level": {"−1.5 to 0 eV": 1.38, "−0.3 to 0 eV": 0.31, "0 to 0.3 eV": 0.33, "0 to 1.5 eV": 0.29}, "shares_at_the_fermi_level_percent": {"Pd 4d": 39, "Cu 3d": 16, "Au 5d": 4, "the rest": 41}, "states_at_the_fermi_level_per_eV_per_atom_of_its_element": {"Pd 4d": 0.36, "Cu 3d": 0.12, "Au 5d": 0.083}}, "ground_state": {"method": "r²SCAN", "program": "our DFT code", "energy_above_hull_meV_per_atom": 37, "magnetic_order": "none"}, "notes_on_the_results": {"notes": ["Within 1.5 eV of the Fermi level the density of states, per eV and atom and averaged over about 0.1 eV, is highest (2.45) at the lower end of that range. Within 1.5 eV of the Fermi level it is lowest (0.26) at +1.35 eV.", "The rest of the states lies in shells that aren't named, such as most elements' outer s, or in no orbital, as between the atoms. At the Fermi level it is so large that the named shells are a poor description. Most metals' empty p shells aren't projected on, so their neighbours' counts and shares take in part of that weight."]}, "run_times": {"this_property": ["Our DFT code, r²SCAN single point with density of states (11 atoms, 600 k-points, 3,564-point k-mesh for the density of states): 89 s on 16 vCPUs (AMD EPYC)."]}}